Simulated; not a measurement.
{"formula": "DyNiO3", "space_group": "Pnma", "property": "plasma frequency and Fermi velocity", "method": {"name": "r²SCAN+U (U = 2.4 eV on Ni)", "program": "Our DFT code and BoltzTraP2 26.3.1", "known_error": "In our tests on 28 metals, its plasma frequencies missed the measured ones by 13% in the median and were mostly too high, most of all in the magnets Fe and FeSn, at 1.7 and 2.6 times the measured."}, "notes": ["BoltzTraP2 interpolated the bands from 7943 irreducible k-points. The sums over the Fermi surface are at 300 K, without spin–orbit coupling. The plasma frequency is Drude's, unscreened. All electrons are taken to have one mean free path λ, which isn't calculated. Correlations that make electrons heavier are left out.", "These figures depend on the U, and this method can leave a real Mott insulator metallic.", "These are the figures of the magnetic order that is given, and can change much with that order.", "The remaining notes are on the crystal's structure and ground state.", "Dy is calculated as trivalent, with its 4f electrons held in the core, so their moment and levels are left out. Its PAW file is pslibrary's, regenerated with an added f projector that was set by agreement with VASP.", "r²SCAN+U can choose the wrong magnetic order, or give one to a crystal that really has none."], "caution": "The crystal's structure or ground state is in some doubt; see the notes after the results.", "structure": {"cell": {"a": 5.531, "b": 7.393, "c": 5.166}, "sites": [["Dy", "4c", 0.0754, 0.25, 0.4799], ["Ni", "4a", 0, 0, 0], ["O", "4c", 0.4726, 0.25, 0.6], ["O", "8d", 0.1951, 0.5502, 0.6964]], "relaxed_in": "r²SCAN+U (U = 2.4 eV on Ni)", "starting_structure": "a calculated one from the Materials Project"}, "values": {"plasma_frequency_eV": 2.1, "rms_fermi_velocity_1e5_m_per_s": 3.79, "resistivity_times_mean_free_path_1e-16_ohm_m2": 44.9, "lowest_plasma_frequency_eV": 1.96, "highest_plasma_frequency_eV": 2.19, "resistivity_times_mean_free_path_along_best_axis_1e-16_ohm_m2": 39.3, "resistivity_times_mean_free_path_along_worst_axis_1e-16_ohm_m2": 54.0, "spin_polarisation_of_current_percent": 100}, "ground_state": {"method": "r²SCAN+U", "program": "our DFT code", "energy_above_hull_meV_per_atom": 0, "magnetic_order_without_4f_moments": "ferromagnetic"}, "notes_on_the_results": {"notes": ["The plasma frequency is 2.19 eV along b, 2.15 along a and 1.96 along c, with a root mean square of 2.10.", "The resistivity times λ is 39.3 × 10⁻¹⁶ Ω m² along b, 43.7 along a and 54.0 along c, with a harmonic mean of 44.9.", "The mean plasma frequency is 2.10 eV for the majority spin and 0.00 eV for the minority spin, which add in squares. In these sums the two spins have 0.12 and 0.00 states per eV and atom. With one relaxation time, the current's spin polarisation is 100%, in favour of the majority spin.", "The remaining notes are on the crystal's structure and ground state.", "Learned potentials relaxed some other structures of this formula and put them higher, and DFT didn't calculate them, so one may still be lower.", "The crystal comes out as a metal with its U, which suits insulators: a U favours moments, and an order of charges or orbitals that would open a gap can be missed."]}, "run_times": {"this_property": ["Our DFT code, r²SCAN+U single point with band energies, 36 runs (20 atoms, 420 k-points, spin-polarised): from 43 s (bands at 72 k-points) to 3.0 min (bands at 441 k-points) on 16 vCPUs, summing to 40 min.", "BoltzTraP2, band interpolation and Boltzmann transport, 5 runs (20 atoms, 8 bands): from 3 s (72 irreducible k-points) to 46 s (2,925 irreducible k-points) on 4 vCPUs, summing to 63 s.", "BoltzTraP2, band interpolation and Boltzmann transport (20 atoms, 8 bands, 7,943 irreducible k-points): 3.3 min on 32 vCPUs (Intel Xeon).", "Together these used 12 vCPU-hours."]}}